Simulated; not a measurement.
{"fragment": "cyclo[CH2CH2CH2CHCHCH]", "formula": "C6H9", "face": "Ir(111)", "about": "Part of a network of reactions for the thermal atomic layer deposition of Ir on itself. The slab was cut from the crystal at rev-vdW-DF2's lattice (a = 3.859 Å), and is 11.1 Å thick, with its lowest 67% of atoms held. In rev-vdW-DF2's tests of this slab with Cl, CO and an adatom, a finer k-mesh than the energies' moved an energy of adsorption by up to 0.02 eV (1.0%), a wider cell (where the site was the same) by 0.05 eV (2.3%), and more held layers by 0.06 eV (2.9%), where the percentages are of those energies' mean size.", "method": "Plane-wave PAW DFT. rev-vdW-DF2 made the structures and vibrations, from starts that learned potentials proposed, and r²SCAN+rVV10, optB88-vdW and RPBE are single points on those structures. optB88-vdW is close kin to rev-vdW-DF2, so their agreement shows little, and RPBE has no dispersion, so it binds large fragments too weakly. A star marks what is adsorbed. Each fragment is alone in its cell on a clean face, where a film that grows is crowded and rough. Energies are electronic, with no zero-point energy unless they say so. The slab is Ir96, with its lowest 64 atoms held, in a cell of 1.03 nm² by 30 Å, with a dipole correction. Its k-mesh is 2×2 shifted for structures and 3×3 shifted for energies, which are extrapolated from a Gaussian smearing of 0.2 eV. Each energy had a search for lower electronic states. rev-vdW-DF2's also tested for a magnet, and the other methods have spin only where it found one. Free molecules and solids were relaxed in rev-vdW-DF2 too, in cells and meshes of their own, and each method has one cutoff for them and the slab. Atoms count as bonded within 1.22 times the sum of their covalent radii plus 0.1 Å, and hollows of different stacking aren't told apart. Wavenumbers are with the slab held still, so by the reduced mass the stretch of a bond to one of its atoms is too low, by up to about half where that atom is much the lighter.", "search": "The learned potential PET-MAD relaxed 64 starts, which were made by docking it at random sites. It then tried 32 changes to the lowest. Another learned potential relaxed 96 more starts. DFT relaxed 3 of the proposed structures.", "known_errors": ["Against 9 binding energies of H, O and small molecules on Ru, Rh and Ir, derived from measurements, the mean absolute error was 0.33 eV (29% of the mean size) in rev-vdW-DF2, 0.49 (43%) in r²SCAN+rVV10, 0.33 (29%) in optB88-vdW and 0.29 (25%) in RPBE. In rev-vdW-DF2, all of them were too strong. RPBE's error is mostly that of NH₃ and two alkanes, which it binds too weakly or not at all. In rev-vdW-DF2, 7 differences between them of over 0.2 eV (0.61 on average) were 25% off, and 100% had the right sign. So rev-vdW-DF2 missed our pass mark (0.2 eV and 25%, with differences under 50% off and 85% right in sign). Trends between faces are barely tested. No measured case had a halogen, a precursor or a large ligand, or was on Mo or a compound.", "A random 75 early fragments were searched again, about three times as hard and from another seed. In rev-vdW-DF2 that found a state over 0.1 eV lower (3% of a mean formation energy) in 6 of them, by at most 0.8 eV. The larger ones among them had had about 50 to 65 starts on PET-MAD, where later ones have 112."], "first_starts_that_became_something_else_on_PET-MAD": {"cyclo[CCHCH2CH2CH2CH]* + H*": 3, "[CH]1[CH]2[CH2][CH2][CH2][CH]12*": 2, "cyclo[CH(C)CH2CH2CH2CH]* + H*": 1}, "formation_energy_eV": {"reaction": "6 CH4(g) → cyclo[CH2CH2CH2CHCHCH]* + 7.5 H2(g)", "rev-vdW-DF2": 3.79, "r²SCAN+rVV10": 4.12, "optB88-vdW": 3.86, "RPBE": 6.18, "range": "2.39 eV, 53% of their mean size (0.33 eV without RPBE)", "signs": "agree"}, "in_rev-vdW-DF2": {"bonded": "C to 1 Ir (×2)", "bonds_to_the_slab_Å": {"C3–Ir(s)": [2.16], "C14–Ir(s)": [2.16]}, "own_bonds_Å": {"C1–C3": 1.45, "C3–C5": 1.52, "C5–C8": 1.52, "C8–C11": 1.52, "C1–C14": 1.45, "C11–C14": 1.52}, "bader_charge_e": 0.01, "bader_charges_e": {"C1": -0.12, "C3": -0.08, "C5": 0.05, "C8": 0.03, "C11": 0.05, "C14": -0.08}, "work_function_eV": {"clean": 5.75, "with_it": 4.53}, "d_band_centre_of_the_bonded_atoms_when_clean_eV": -2.13, "largest_move_of_a_slab_atom_Å": 0.13, "wavenumbers_cm-1": "66 83 104 209 210 293 340 417 450 518 526 642 795 804 834 852 888 910 936 998 1007 1041 1076 1084 1111 1156 1218 1247 1282 1303 1321 1354 1362 1373 1405 1413 2522 2756 2880 2883 2935 2937 2967 2996 2998", "poses_and_their_eV_above_it_on_the_structures_mesh": [["C to 1 Ir (×2)", 0.0], ["C to 1 Ir (×3)", 0.12], ["C to 1 Ir (×3)", 0.19]], "structure_Å": "C1 0.00 0.00 2.08; H2 0.00 -1.12 2.12; C3 1.27 0.66 2.27; H4 2.09 -0.02 2.53; C5 1.27 1.93 3.11; H6 2.15 2.55 2.87; H7 1.40 1.61 4.17; C8 0.00 2.75 3.00; H9 0.00 3.58 3.72; H10 -0.01 3.30 2.01; C11 -1.28 1.92 3.12; H12 -1.39 1.61 4.17; H13 -2.16 2.54 2.88; C14 -1.28 0.66 2.27; H15 -2.09 -0.03 2.53; Ir(s) 1.40 0.81 0.12; Ir(s) -1.40 0.81 0.12"}, "run_times": ["a search for a fragment's poses with the learned potential PET-MAD (111 atoms): 324 s on 16 vCPUs (AMD EPYC).", "relaxations with a learned potential, and not DFT (111 atoms): 15 s on one shared H100.", "rev-vdW-DF2 relaxation of a slab, 4 runs (96 to 111 atoms): 58 to 181 s each on 16 vCPUs (AMD EPYC).", "rev-vdW-DF2 single point on a slab, with a search for lower electronic states, 3 runs (96 to 111 atoms): 37 to 464 s each on 16 vCPUs (AMD EPYC).", "r²SCAN+rVV10 single point on a slab, with a search for lower electronic states, 2 runs (96 to 111 atoms): 227 to 276 s each on 16 vCPUs (AMD EPYC).", "optB88-vdW single point on a slab, with a search for lower electronic states, 2 runs (96 to 111 atoms): 70 to 74 s each on 16 vCPUs (AMD EPYC).", "RPBE single point on a slab, with a search for lower electronic states, 2 runs (96 to 111 atoms): 52 to 54 s each on 16 vCPUs (AMD EPYC).", "rev-vdW-DF2 force constants of an adsorbate by finite differences in the DFT code, 3 runs (111 atoms): 651 to 738 s each on 16 vCPUs (AMD EPYC)."]}